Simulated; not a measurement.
{"formula": "Y3AlC", "space_group": "Pm-3m", "property": "Seebeck coefficient against doping and temperature", "of": {"carriers": "electrons"}, "method": {"name": "Boltzmann equation at a constant relaxation time, on r²SCAN's bands with spin–orbit coupling", "program": "The DFT code and BoltzTraP2 26.3.1", "known_error": "In our tests on six undoped semimetals at 300 K, it had the wrong sign in four, and missed the measured coefficients by 9 to 177 μV/K. In later tests with the DFT code on ScAs and WSi₂, whose bands overlap by over 1 eV, it had the right signs, and missed their small coefficients by up to 7 μV/K. Our only test on a doped crystal whose bands overlap by over 0.1 eV in r²SCAN was Cu₃SbSe₄, which is really a semiconductor, and there it missed measured coefficients by up to 340 μV/K."}, "notes": ["BoltzTraP2 interpolated the bands from 150 k-points that symmetry leaves distinct, and misses further points near the edges by about 1 meV.", "Each mass is that of one parabolic band with as many electrons and the same conductivity or Seebeck coefficient. Those are of the electrons alone, and count the undoped crystal's own among them.", "While one sign of carrier conducts, the coefficient depends on how the relaxation time changes with energy, and not on its length. The second set of values has scattering in proportion to the density of states, which in doped crystals missed measurements by more, nearly always falling short, and sometimes had the wrong sign. Among undoped semimetals it had the measured sign in CoSi, NbP, NbAs, TaAs and ScAs, but on r²SCAN's bands not in Fe₂VAl.", "Doping only moves the Fermi level in the static crystal's bands, which is crude at 10²¹ per cm³. Phonon drag and polarons are left out, and whether the crystal can be so doped or so heated isn't calculated."], "caution": "Some of these results are doubtful; see the notes after them.", "structure": {"cell": {"a": 4.887}, "sites": [["Y", "3c", 0, 0.5, 0.5], ["Al", "1a", 0, 0, 0], ["C", "1b", 0.5, 0.5, 0.5]], "relaxed_in": "r²SCAN", "starting_structure": "a calculated one from the Materials Project"}, "values": {"net_doping_per_cm3": [1e+18, 1e+19, 1e+20, 1e+21], "seebeck_coefficient_microvolt_per_K": {"300 K": [-34, -36, -47, -35], "600 K": [-27, -29, -46, -66], "900 K": [-22, -24, -37, -84]}, "seebeck_coefficient_with_scattering_by_density_of_states_microvolt_per_K": {"300 K": [7, 6, -4, -19], "600 K": [-8, -9, -14, -35], "900 K": [-27, -27, -30, -43]}, "conductivity_over_relaxation_time_1e18_per_ohm_m_s": {"300 K": [12, 12, 14, 37], "600 K": [16, 16, 17, 37], "900 K": [22, 22, 22, 38]}, "undoped_seebeck_coefficient_microvolt_per_K": {"300 K": -34, "600 K": -27, "900 K": -22}, "undoped_seebeck_coefficient_with_scattering_by_density_of_states_microvolt_per_K": {"300 K": 7, "600 K": -8, "900 K": -27}, "undoped_conductivity_over_relaxation_time_1e18_per_ohm_m_s": {"300 K": 12, "600 K": 16, "900 K": 22}, "undoped_carriers_of_each_sign_per_cm3": {"300 K": 9.4e+19, "600 K": 1.7e+20, "900 K": 2.9e+20}, "fermi_level_above_the_conduction_band_bottom_eV": {"300 K": [0.09, 0.1, 0.12, 0.28], "600 K": [0.09, 0.09, 0.11, 0.27], "900 K": [0.09, 0.09, 0.11, 0.26]}, "conductivity_mass_in_electron_masses": {"300 K": [0.34, 0.35, 0.4, 0.77], "600 K": [0.5, 0.5, 0.53, 0.78], "900 K": [0.64, 0.64, 0.65, 0.81]}, "seebeck_mass_in_electron_masses": {"300 K": [0.92, 0.93, 1.0, 1.2], "600 K": [1.0, 1.0, 1.1, 1.2], "900 K": [1.1, 1.1, 1.1, 1.3]}, "highest_power_factor_over_relaxation_time_1e10_W_per_m_K2_s": {"300 K": 4.6, "600 K": 16, "900 K": 27}, "doping_at_that_power_factor_per_cm3": {"300 K": 1e+21, "600 K": 1e+21, "900 K": 1e+21}, "seebeck_coefficient_at_that_power_factor_microvolt_per_K": {"300 K": -36, "600 K": -66, "900 K": -84}, "overlap_of_these_bands_eV": 0.17}, "ground_state": {"method": "r²SCAN", "program": "dft", "energy_above_hull_meV_per_atom": 0, "magnetic_order": "none"}, "notes_on_the_results": {"notes": ["The undoped crystal's own electrons and holes change the coefficient by 10 μV/K or more up to 10²⁰ per cm³ at 300 K, up to 10²⁰ at 600 K and up to 10²¹ at 900 K, and the second set's often at heavier doping and lower temperature too. Those values hang on the overlap, and on giving electrons and holes the same relaxation time. r²SCAN can close a real gap. HSE06 gives these bands no gap.", "The bands have an overlap of 0.17 eV, against an overlap of 0.17 eV without spin–orbit coupling. A narrow gap or an overlap can change much with the method, and these results with it.", "Within 0.3 eV of their bottom, the conduction bands have minima at a point near k = (0.21, 0, 0) (6 valleys). Here k is in the reciprocal axes of the conventional cell. Valleys with a barrier of under 15 meV between them count as one.", "If the real crystal has a gap, even HSE06 may leave it too narrow or closed, since the structure was relaxed without one, which can move the bonds that set it.", "The undoped values hang on the overlap, and the coefficient above all on the assumption that electrons and holes have the same relaxation time. At 300 K the two sets disagree even in its sign, so the bands alone don't settle it.", "The highest power factor is sought among the dopings of 10¹⁷ to 10²¹ per cm³ that give the coefficient the carriers' own sign, and leave the Fermi level within 0.5 eV of the overlap. At 600 and 900 K it is still rising at one of those limits. At 300, 600 and 900 K its coefficient is under 100 μV/K in size, so the carriers' own conduction of heat would leave a poor thermoelectric.", "The remaining notes are on the crystal's structure and ground state.", "The ground state's bands, in r²SCAN, touch or overlap only slightly, and that functional can close a real gap."]}, "run_times": {"this_property": ["r²SCAN+SOC single point with band energies, 2 runs (5 atoms, 500 k-points): 14 s (bands at 29 k-points) and 17 s (bands at 28 k-points) on 4 vCPUs (AMD EPYC).", "r²SCAN+SOC single point with band energies, 2 runs (5 atoms, 500 k-points): 6 s (bands at 55 k-points) and 8 s (bands at 62 k-points) on 16 vCPUs (AMD EPYC).", "BoltzTraP2, band interpolation and Boltzmann transport (5 atoms, 8 bands, 150 irreducible k-points): 9 s on 4 vCPUs (AMD EPYC).", "BoltzTraP2, band interpolation and search for valleys (5 atoms, 8 bands, 150 irreducible k-points): 9 s on 4 vCPUs (AMD EPYC).", "Together these used 7.0 vCPU-minutes."]}}